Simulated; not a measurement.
{"material": "amorphous Si₀.₆La₀.₄O₁.₈ on GaN", "family": "amorphous insulators on GaN and silicon carbide", "design": {"channel": "GaN", "host": "Si", "guest": "La", "share": 0.4, "nitrogen": 0}, "what": "one cell of amorphous Si₀.₆La₀.₄O₁.₈", "formula": "La16O72Si24", "method": "Quenched from the melt with the learned potential PET-MAD, which also gave the vibrations, and relaxed with its cell in r²SCAN (our DFT code). The gap with vibrations is from one snapshot, so its difference from the gap at rest is noisy. A gap is at Γ. It passes over one filled level for every 20 anions, and up to as many empty ones that are spread over fewer than ten atoms. The optical permittivity is from r²SCAN in VASP.", "check_against_measurements": {"summary": "Barriers for holes were compared with 18 photoemission values from three groups, mostly of simple oxides on GaN. A change of insulator within one group's values was 0.63 eV off, against 1.03 eV for predicting no change, but among the metal oxides alone it was hardly better than predicting no change. Barriers for electrons failed the same check (1.6 eV off, no better than no change), and oxynitrides, the interface's own dipole and the other properties are unchecked.", "properties": {"barrier for holes": {"bar": "missed, with an error in a change of 0.63 eV, where 0.5 was allowed and predicting no change gives 1.03", "least_change_taken_as_resolved": "0.65 eV"}}, "failed": {"barrier for electrons": "an error in a change of 1.63 eV, against a bar of 0.50 and 1.60 for predicting no change"}}, "known_limit": "Against 12 measured cases on GaN and SiC, ten of this method's conduction edges were within about 0.8 eV, as often high as low. MgO's was about 3 eV too low, and that of an oxide of Al and Ti 1.5 eV too high. So a change in the barrier for electrons between insulators was no better than predicting none.", "caveats": ["By our own rule, a cell is partly crystallised if its cations' strongest Bragg peak is over half a perfect crystal's. Glassy ones have 0.15 to 0.4 of it, and some lie between.", "The hybrid's gaps of these glasses can miss those of real films by about 2 eV either way. Silica's is 9.9 eV against a measured 8.9 (Afanas'ev and Stesmans, 2000), and MgO's barriers on GaN are 2.3 eV for holes and 0.1 for electrons, against a measured 1.2 and 2.8 (Supardan and colleagues, 2019)."], "quench_ps": 14.4, "partly_crystallised": false, "density_g_cm3": 3.9, "optical_permittivity_zz": 2.882, "gap_ev": {"r2scan": 4.808, "hse06": 5.947, "dielectric_dependent_pbe0": 7.607, "dielectric_dependent_pbe0_with_vibrations": 7.479}, "cations": {"La": {"anions_around": 6.812, "median_bond_angstrom": 2.512}, "Si": {"anions_around": 4.0, "median_bond_angstrom": 1.629}}, "largest_force_left_ev_angstrom": 0.045, "structure_from_learned_potential": {"lattice_angstrom": [[11.961, 0.0, 0.0], [0.0, 11.961, 0.0], [0.0, 0.0, 11.961]], "sites_fractional": [["La", 0.1328, 0.0957, 0.2679], ["O", 0.906, 0.8343, 0.0532], ["Si", 0.1308, 0.5396, 0.0077], ["O", 0.4097, 0.9155, 0.47], ["Si", 0.8873, 0.038, 0.665], ["La", 0.5977, 0.7408, 0.2337], ["La", 0.9883, 0.3426, 0.5539], ["O", 0.0825, 0.4426, 0.4322], ["O", 0.3581, 0.6144, 0.4549], ["O", 0.5635, 0.1099, 0.7338], ["O", 0.6136, 0.2244, 0.5246], ["Si", 0.8546, 0.1313, 0.1848], ["Si", 0.5659, 0.1648, 0.8552], ["O", 0.8987, 0.7297, 0.7242], ["O", 0.5189, 0.4963, 0.5611], ["O", 0.058, 0.9511, 0.9544], ["O", 0.3494, 0.87, 0.0129], ["Si", 0.9862, 0.9432, 0.0678], ["O", 0.9107, 0.0121, 0.7966], ["La", 0.3254, 0.3376, 0.7531], ["O", 0.1647, 0.19, 0.0975], ["O", 0.4454, 0.095, 0.3572], ["La", 0.851, 0.9239, 0.3822], ["Si", 0.8037, 0.3785, 0.1625], ["O", 0.7523, 0.618, 0.6061], ["O", 0.4554, 0.6727, 0.9754], ["O", 0.6864, 0.167, 0.9202], ["O", 0.9073, 0.057, 0.0752], ["O", 0.3968, 0.4954, 0.8631], ["O", 0.5193, 0.2961, 0.8474], ["Si", 0.2157, 0.3025, 0.044], ["Si", 0.4085, 0.5679, 0.5796], ["O", 0.1302, 0.9758, 0.7675], ["O", 0.3066, 0.4906, 0.6226], ["O", 0.7616, 0.5807, 0.8304], ["Si", 0.9536, 0.7936, 0.6165], ["La", 0.2646, 0.3681, 0.4494], ["O", 0.0786, 0.9299, 0.1639], ["Si", 0.8293, 0.6102, 0.7186], ["O", 0.0842, 0.8035, 0.6079], ["O", 0.5719, 0.8461, 0.0331], ["O", 0.758, 0.0656, 0.4588], ["Si", 0.8328, 0.7871, 0.1592], ["La", 0.5837, 0.4557, 0.9314], ["O", 0.7512, 0.4059, 0.0365], ["O", 0.9271, 0.3979, 0.8777], ["La", 0.8665, 0.2242, 0.9294], ["Si", 0.2456, 0.9922, 0.7026], ["Si", 0.4126, 0.9585, 0.3426], ["Si", 0.3767, 0.7706, 0.7435], ["O", 0.4868, 0.0925, 0.9417], ["La", 0.2234, 0.7759, 0.165], ["O", 0.8171, 0.5498, 0.4124], ["O", 0.8835, 0.9157, 0.6038], ["Si", 0.351, 0.6088, 0.9143], ["Si", 0.4161, 0.5953, 0.3319], ["La", 0.9995, 0.5838, 0.3105], ["O", 0.4227, 0.6884, 0.647], ["Si", 0.0374, 0.0312, 0.8472], ["O", 0.7129, 0.7543, 0.416], ["O", 0.4677, 0.8287, 0.8259], ["O", 0.0451, 0.1591, 0.8766], ["O", 0.1119, 0.1988, 0.4653], ["O", 0.5075, 0.9124, 0.2594], ["O", 0.3238, 0.0808, 0.762], ["O", 0.934, 0.5176, 0.6992], ["O", 0.3468, 0.2569, 0.5788], ["O", 0.5489, 0.5756, 0.337], ["O", 0.0654, 0.9798, 0.4335], ["O", 0.4777, 0.2962, 0.2559], ["O", 0.256, 0.5924, 0.0108], ["O", 0.8994, 0.474, 0.1745], ["O", 0.7207, 0.3663, 0.2635], ["O", 0.916, 0.7576, 0.2605], ["Si", 0.0166, 0.4564, 0.7957], ["O", 0.2794, 0.2246, 0.311], ["O", 0.2144, 0.0317, 0.5754], ["Si", 0.7396, 0.1766, 0.5317], ["Si", 0.0954, 0.0772, 0.5217], ["O", 0.2968, 0.6943, 0.8234], ["O", 0.7248, 0.1152, 0.1963], ["O", 0.3973, 0.1138, 0.1482], ["O", 0.3181, 0.3525, 0.1166], ["O", 0.7481, 0.882, 0.2061], ["O", 0.1537, 0.7136, 0.3267], ["O", 0.2832, 0.9378, 0.2962], ["O", 0.1004, 0.3807, 0.725], ["O", 0.9329, 0.0963, 0.2864], ["O", 0.5083, 0.464, 0.1046], ["O", 0.391, 0.699, 0.2503], ["La", 0.2242, 0.818, 0.4719], ["Si", 0.4632, 0.8124, 0.9642], ["O", 0.7894, 0.1303, 0.6572], ["O", 0.0734, 0.5514, 0.8816], ["O", 0.8764, 0.2593, 0.136], ["O", 0.8134, 0.2889, 0.5037], ["La", 0.6524, 0.4168, 0.4326], ["O", 0.7602, 0.6813, 0.1156], ["La", 0.8722, 0.5696, 0.0008], ["La", 0.5869, 0.0284, 0.1067], ["Si", 0.7879, 0.6632, 0.4793], ["La", 0.4646, 0.1044, 0.5774], ["O", 0.2676, 0.2651, 0.9256], ["O", 0.91, 0.7298, 0.5016], ["O", 0.3618, 0.4772, 0.284], ["O", 0.128, 0.4072, 0.0346], ["La", 0.3008, 0.0707, 0.9701], ["O", 0.063, 0.6157, 0.0948], ["O", 0.3047, 0.8696, 0.6829], ["Si", 0.3983, 0.1836, 0.2629], ["Si", 0.4231, 0.4011, 0.1836], ["O", 0.9983, 0.1027, 0.6151]]}, "structure_after_r2scan": {"lattice_angstrom": [[11.903, 0.418, -0.411], [0.418, 11.74, -0.272], [-0.411, -0.272, 12.369]], "sites_fractional": [["La", 0.123, 0.0978, 0.2593], ["O", 0.8922, 0.8309, 0.0531], ["Si", 0.1173, 0.5404, 0.9969], ["O", 0.416, 0.926, 0.4706], ["Si", 0.8985, 0.0429, 0.65], ["La", 0.6013, 0.7268, 0.2386], ["La", 0.9663, 0.3777, 0.5294], ["O", 0.0848, 0.4539, 0.4249], ["O", 0.3718, 0.643, 0.4791], ["O", 0.5718, 0.0563, 0.7418], ["O", 0.6058, 0.2228, 0.5185], ["Si", 0.8484, 0.1324, 0.162], ["Si", 0.5667, 0.1385, 0.8472], ["O", 0.9417, 0.7409, 0.7074], ["O", 0.5237, 0.484, 0.547], ["O", 0.0287, 0.9132, 0.9311], ["O", 0.3478, 0.8898, 0.0258], ["Si", 0.9784, 0.9315, 0.0488], ["O", 0.9171, 0.0309, 0.7799], ["La", 0.3106, 0.3404, 0.7589], ["O", 0.1675, 0.1951, 0.0985], ["O", 0.4522, 0.0977, 0.3609], ["La", 0.8668, 0.9249, 0.3753], ["Si", 0.81, 0.3857, 0.1546], ["O", 0.7614, 0.664, 0.6048], ["O", 0.4271, 0.676, 0.0101], ["O", 0.6854, 0.1932, 0.8961], ["O", 0.9023, 0.055, 0.0559], ["O", 0.4172, 0.4824, 0.8836], ["O", 0.4879, 0.258, 0.8204], ["Si", 0.2091, 0.3129, 0.0598], ["Si", 0.4213, 0.5645, 0.5881], ["O", 0.133, 0.9522, 0.7648], ["O", 0.3195, 0.4913, 0.6207], ["O", 0.7954, 0.642, 0.8249], ["Si", 0.9801, 0.7906, 0.5974], ["La", 0.2628, 0.3625, 0.4615], ["O", 0.0836, 0.9295, 0.1382], ["Si", 0.8477, 0.6458, 0.7116], ["O", 0.1087, 0.7972, 0.5812], ["O", 0.5685, 0.8307, 0.0545], ["O", 0.7433, 0.0615, 0.4292], ["Si", 0.8288, 0.7926, 0.1572], ["La", 0.5512, 0.3554, 0.9858], ["O", 0.7488, 0.4059, 0.0298], ["O", 0.9142, 0.3915, 0.8529], ["La", 0.874, 0.2236, 0.9217], ["Si", 0.246, 0.9824, 0.7097], ["Si", 0.4166, 0.9615, 0.3464], ["Si", 0.385, 0.7557, 0.7589], ["O", 0.5097, 0.0931, 0.9542], ["La", 0.2308, 0.7751, 0.1599], ["O", 0.8239, 0.5259, 0.4433], ["O", 0.9055, 0.9177, 0.5865], ["Si", 0.3522, 0.5981, 0.9239], ["Si", 0.4172, 0.6141, 0.3577], ["La", 0.0199, 0.59, 0.2934], ["O", 0.4503, 0.6683, 0.677], ["Si", 0.0422, 0.0094, 0.8448], ["O", 0.7275, 0.7408, 0.3966], ["O", 0.4657, 0.8135, 0.8539], ["O", 0.0699, 0.1297, 0.8986], ["O", 0.1112, 0.2132, 0.4745], ["O", 0.512, 0.9061, 0.2709], ["O", 0.3114, 0.0769, 0.7789], ["O", 0.925, 0.5224, 0.6888], ["O", 0.3401, 0.2487, 0.5951], ["O", 0.5487, 0.5783, 0.3483], ["O", 0.0744, 0.9949, 0.425], ["O", 0.4531, 0.3111, 0.292], ["O", 0.2452, 0.5768, 0.9944], ["O", 0.9036, 0.4787, 0.1703], ["O", 0.7231, 0.3816, 0.2449], ["O", 0.9227, 0.7659, 0.2543], ["Si", 0.0026, 0.4537, 0.7862], ["O", 0.2679, 0.2162, 0.3172], ["O", 0.2134, 0.028, 0.5869], ["Si", 0.7337, 0.1699, 0.5117], ["Si", 0.0999, 0.0895, 0.5218], ["O", 0.3035, 0.68, 0.825], ["O", 0.7157, 0.1405, 0.1514], ["O", 0.4054, 0.1364, 0.1543], ["O", 0.2714, 0.38, 0.1625], ["O", 0.7448, 0.8926, 0.2072], ["O", 0.1607, 0.7219, 0.3118], ["O", 0.2863, 0.9506, 0.2922], ["O", 0.0946, 0.3784, 0.7206], ["O", 0.92, 0.085, 0.2661], ["O", 0.4735, 0.4526, 0.1322], ["O", 0.3897, 0.7196, 0.2802], ["La", 0.238, 0.8278, 0.4606], ["Si", 0.4546, 0.8085, 0.985], ["O", 0.7844, 0.1212, 0.6309], ["O", 0.0501, 0.552, 0.8765], ["O", 0.8862, 0.2599, 0.1315], ["O", 0.8071, 0.277, 0.4856], ["La", 0.6461, 0.4058, 0.4158], ["O", 0.7598, 0.6827, 0.12], ["La", 0.8531, 0.5726, 0.9881], ["La", 0.5816, 0.0166, 0.129], ["Si", 0.7998, 0.6595, 0.4794], ["La", 0.4755, 0.1014, 0.5853], ["O", 0.2933, 0.2877, 0.9622], ["O", 0.9262, 0.7179, 0.4903], ["O", 0.3461, 0.5042, 0.3134], ["O", 0.108, 0.4063, 0.02], ["La", 0.303, 0.0843, 0.972], ["O", 0.0589, 0.623, 0.086], ["O", 0.3188, 0.8591, 0.6898], ["Si", 0.3918, 0.1881, 0.275], ["Si", 0.3913, 0.4154, 0.2162], ["O", 0.0008, 0.1103, 0.6075]]}, "run_times": ["r²SCAN and HSE06 on the channel's crystal in our DFT code (4 atoms): 11 s on 16 vCPUs (Intel Xeon).", "melt, quench and vibrations of the glass with PET-MAD, 6 runs (112 atoms): 1,949 to 2,708 s each on 4 vCPUs (AMD EPYC).", "r²SCAN relaxation of the glass in our DFT code, 6 runs (112 atoms): 209 to 543 s each on 16 vCPUs (AMD EPYC).", "levels of the glass in our DFT code, once with HSE06 and twice with dielectric-dependent PBE0, 6 runs (112 atoms): 307 to 638 s each on 16 vCPUs (AMD EPYC).", "melt and quench of the insulator on the channel with PET-MAD, 10 runs (289 atoms): 918 to 1,954 s each on 16 vCPUs (AMD EPYC, Intel Xeon).", "r²SCAN relaxation of the stack in our DFT code, 10 runs (379 atoms): 397 to 1,774 s each on 16 vCPUs (AMD EPYC, Intel Xeon)."]}